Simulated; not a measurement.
{"formula": "ThSi2", "space_group": "P6/mmm", "property": "relaxed structure and ground state", "method": {"name": "optB88-vdW", "program": "VASP 6.6.1", "in_general": "The crystal is relaxed with density functional theory in VASP, a plane-wave PAW code, using optB88-vdW, a nonlocal van der Waals functional, with spin. DFT starts from a learned potential's guess (PET-MAD or PET-OMat) where that lies near the starting structure, and from the starting structure too where the guess goes far. A few collinear magnetic orders are tried wherever a moment survives, and the relaxation keeps the starting symmetry unless such an order lowers it. All this is at 0 K, for perfectly ordered crystals, without zero-point energy, spin–orbit coupling or a Hubbard U. VASP gives the energies, forces and stresses, and our own optimiser moves the atoms and the cell, with the stress corrected for the finite cutoff.", "caveats": ["Real samples usually lack some of their Si. This is the ideal structure, with none missing."]}, "notes": ["Thorium has no stable isotope, so this crystal is radioactive."], "values": {"volume_Å3_per_atom": 20.74, "density_g_per_cm3": 7.69, "formation_energy_eV_per_atom": -0.535, "band_gap_eV": 0.0, "magnetic_order": "none"}, "structure": {"cell": {"a": 4.151, "c": 4.17}, "sites": [["Th", "1a", 0, 0, 0], ["Si", "2d", "1/3", "2/3", 0.5]], "relaxed_in": "optB88-vdW", "starting_structure": "a measured one from the Crystallography Open Database", "before_relaxation": {"space_group": "P6/mmm", "cell": {"a": 4.136, "c": 4.126}, "sites": [["Th", "1a", 0, 0, 0], ["Si", "2d", "1/3", "2/3", 0.5]]}}, "measured": ["Measured at an unlisted temperature: a = 4.136 Å and c = 4.126 Å (Brown, Acta Crystallographica 14, 860, 1961; COD 2310354). The relaxed volume is 1.8% larger."], "notes_on_the_results": {"notes": ["Relaxed ThSi₂: space group P6/mmm, 3 atoms in the primitive cell, 20.74 Å³ per atom, 7.69 g/cm³", "Neighbours: Th has 12 Si at 3.18 Å. Si has 3 Si at 2.40 Å and 6 Th at 3.18 Å.", "Formation energy: −0.535 eV per atom, from fcc Th (space group Fm-3m) and Si (space group Fd-3m).", "Magnetism: no moments. No lower state came from starting with parallel spins.", "Band gap (optB88-vdW): none, so it is a metal. The density of states at the Fermi level, averaged over about 0.1 eV, is 0.47 per eV per atom."]}, "run_times": {"this_calculation": ["VASP, optB88-vdW single point, 3 runs (3 atoms, light settings): from 12 s (5×5×5 k-mesh, spin-polarised) to 17 s (8×8×8 k-mesh) on 16 vCPUs, summing to 45 s.", "The learned potential PET-OMat, finite-difference Hessian to precondition DFT's relaxation, 2 runs (3 atoms): 6 to 7 s each on 4 vCPUs (Intel Xeon).", "VASP, optB88-vdW relaxation, 2 runs (3 atoms, 4 steps): 67 s (13×13×13 k-mesh) and 1.8 min (392 k-points) on 16 vCPUs (AMD EPYC).", "VASP, optB88-vdW single point with band energies (3 atoms, 10×10×10 k-mesh, bands at 171 k-points): 53 s on 16 vCPUs (AMD EPYC).", "Together these used 74 vCPU-minutes."]}}